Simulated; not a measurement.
{"formula": "Na3Zn2NiF9", "space_group": "P-3m1", "property": "magnetic ground state among collinear orders", "method": {"name": "r²SCAN+U (U = 2.4 eV on Ni)", "program": "dft", "known_error": "On oxides and halides with a U in our tests, it told rightly whether a magnet has a net moment or is an antiferromagnet in 158 of 184, missed measured ordered moments by 0.3 μB on average, and gave an order to 10 of 11 that really have none. Its competing phases and elements may have used any of our builds. Put on one zero, their energies agreed within 0.13 meV per atom in nine of ten, but about one magnetic run in fifty ended in another state."}, "notes": ["The moments are spins alone, and a site's is that within a sphere whose radius is about 0.4 of its atom's shortest bond.", "In our tests on five chlorides and bromides, the gap in r²SCAN with a U was up to 1.5 eV too narrow. We have tested no fluoride, whose gap may be several eV too narrow.", "The nearest spins form triangles, whose three spins can't all be opposed. So a non-collinear order, which this search leaves out, may be lower."], "caution": "Some of these results are doubtful; see the notes after them.", "values": {"magnetic_order": "antiferromagnetic", "kind_of_order_is_decided_in_this_method": true, "net_moment_μB_per_formula_unit": 0.0, "site_moments_μB": {"Ni": [1.74, -1.74]}, "list_of_orders": [{"order": "the ground state's order (spins opposed in 2/3 of the Ni–Ni pairs at 5.61 Å and all at 6.88 Å)", "energy_meV_per_magnetic_atom": -2.3}, {"order": "spins opposed in 2/3 of the Ni–Ni pairs at 5.61 Å and none at 6.88 Å", "energy_meV_per_magnetic_atom": -2.3}, {"order": "spins opposed in none of the Ni–Ni pairs at 5.61 Å and all at 6.88 Å", "energy_meV_per_magnetic_atom": -0.1}, {"order": "parallel spins", "energy_meV_per_magnetic_atom": 0}]}, "structure": {"cell": {"a": 5.607, "c": 6.885}, "sites": [["Na", "1a", 0, 0, 0], ["Na", "2d", "1/3", "2/3", 0.3554], ["Zn", "2d", "1/3", "2/3", 0.8348], ["Ni", "1b", 0, 0, 0.5], ["F", "3e", 0.5, 0, 0], ["F", "6i", 0.1675, 0.8325, 0.6627]], "relaxed_in": "r²SCAN+U (U = 2.4 eV on Ni)", "starting_structure": "a calculated one from the Alexandria database"}, "ground_state": {"method": "r²SCAN+U", "program": "dft", "energy_above_hull_meV_per_atom": 76}, "notes_on_the_results": {"notes": ["By their coarse meshes of k-points, the list's energies can be several meV off.", "Spins are opposed in 2/3 of the Ni–Ni pairs at 5.61 Å and in all at 6.88 Å. The spins form alternating (011) layers, 4.0 Å apart.", "This is the lowest state found from five collinear starts. The list's distances and energies, per Ni, are from rougher runs with fewer k-points, on the structure relaxed from parallel spins. With the full k-points, and relaxed only where that promised a gain, this state lies 2.3 meV per Ni below parallel spins. Relaxing this order promised next to no gain, so its structure is the one to which the parallel start relaxed. The list leaves out the state without moments, which lies at +2896."]}}